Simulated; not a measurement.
{"subject": "A step of wet etching: the Ga–O bond of Ga(OH)₂(H₂O)–OZn(OH)(H₂O)₂, attacked in water by HF, with 3 further water molecules", "context": "The cluster is a free molecule that stands for one site of an oxide of In, Ga, Zn or Sn, such as IGZO or ITO, with no lattice to hold it. A metal starts with at most four neighbours here, fewer than it has in many solids, and so may react far more easily than its film. Its levels include its uptake of water, which is taken to be fast, so they aren't like for like with a nonmetal's. It can take up only the case's own few waters, which it shares with any second metal, so it may still have too few. The etchant is met in dilute HF. Clusters and etchants are crossed systematically, so this needn't be a workable etch, and one step's rate isn't a film's etch rate.", "cluster_smiles": "[OH][Zn](<-[OH2])(<-[OH2])[O:2][Ga:1]([OH])([OH])<-[OH2]", "etchant_smiles": "[FH:3]", "numbered_atoms": "1 is the centre, 2 leaves it, and 3 or an atom like it attacks. Protons on N, O, S and halogens are free to move, so the names are of the starting forms.", "total_charge": 0, "method": {"search": "A learned potential (OrbMol-v2), with a correction for the solvent that we fitted to DFT, searched at random for the complexes, intermediates and saddles, with protons passing directly or by way of the other molecules. It kept only paths on which the named etchant breaks the named bond, though a water may bind the centre too, and which leave the cluster's other bonds whole. So an attack by another of the molecules, on another bond or on a capping group may be faster. It also left out structures with a further bridge to a metal, which can be much lower. Most of that search ran on a quicker network that we taught to copy the potential, which then refined the lowest. A second search tried more of the waters on each metal, and other ways of sharing them and their protons, at the minima and saddles of the likelier paths, and a third did so again at those that then seemed to decide the barrier. DFT converged those that seemed clearly lower, and ωB97M-V chose among them. B3LYP-D4 binds each of a metal's ligands about 10 kJ/mol more weakly than ωB97M-V. That, and its liking for H₃O⁺, were then allowed for in choosing those forms, the paths and the side wells. All structures are closed shells, so no path by way of radicals, or of the solid's own electrons and holes, was searched.", "structures_and_vibrations": "B3LYP-D4 in PySCF, in a C-PCM continuum of water with SMD's radii (but at least 2 Å for metals), then converged the lowest candidates, followed each saddle downhill to both its ends by relaxations in short steps, and gave the vibrations, by differences of its forces. Its basis is def2-SVP on H to F, and def2-TZVP on heavier atoms without the main groups' f functions, with diffuse functions on N, chalcogens and halogens. Every structure, vibration and energy here is from DFT or beyond. ", "energies": "Final energies are single points by PySCF, in the def2-TZVPD basis with density fitting, in SMD's continuum of water at 25 °C, with SMD18's radii for Br and I and at least 2 Å for each metal. Elements past Kr have def2's scalar-relativistic core potentials, and there is no other relativity, no spin–orbit coupling and no counterpoise correction. The second continuum is C-PCM, with 1.2 times the van der Waals radii (1.32 Å for H, and at least 2.4 Å for metals) and no surface tensions. The values in a vacuum are on the same structures. There most ions with two or more negative charges don't bind their last electrons, which only the basis holds in. CCSD(T) is a composite estimate of its basis limit in a vacuum, with ωB97M-V's solvation energy added: Hartree–Fock in quadruple zeta, MP2's correlation extrapolated from triple and quadruple zeta (both by PySCF), and Psi4's DLPNO-CCSD(T) less its local MP2 in triple zeta, with its normal cut-offs, but for a tight one on pairs and looser ones on triples. The bases are jun-cc-pV(n+d)Z for H, B to F and Al to Cl, cc-pwCVnZ for the d block, and aug-cc-pwCVnZ less its highest diffuse shell for the heavier p block, with core potentials from Cu on. The d block's outer cores and the heavier p block's d shells are correlated, and other cores are frozen. On 14 small reactions of ours, the local approximation was 0.014 eV (0.6% of their mean size) from canonical CCSD(T) on average, and at most 0.04 eV (3%), and bound every complex a little too weakly.", "charges_and_bond_orders": "Charges, Wiberg's bond orders (both in intrinsic atomic orbitals) and frontier levels are ωB97M-V's in SMD. Atoms are numbered by their lines in that point's own structure, and angles are in degrees.", "free_energies": "A free energy adds to each method's energy the zero-point and thermal terms of a rigid rotor and harmonic oscillator, with Grimme's free-rotor entropy for soft modes, at 1 mol/L. Each state is the lowest arrangement that was found for it, with no symmetry number or entropy of conformers, so values are for one bond. Changes of conformer and of hydrogen bonds, the moves of protons away from an intermediate's centre or within the reactants' and products' complexes, and a metal's uptake of water are all taken to be fast.", "barriers_and_rates": "The barrier is the largest rise in free energy along the path, from the separate reactants, their complex, or any intermediate that is reached before that rise's top. B3LYP-D4, with estimated thermal terms, judges which minima off the path are so reached. But where such a minimum seemed deep enough to raise the barrier, and its way in lay within about 30 kJ/mol of that top, ωB97M-V at 25 °C settles it for all methods. Every method's barrier is along the path that is lowest by ωB97M-V, which needn't be its own lowest. Rates are Eyring's, with no tunnelling or recrossing. The continuum is that of pure water at 25 °C at every temperature, which is a rough stand-in for a hot or concentrated bath, and its own entropy is counted in the energy. Bringing molecules together costs a gas's entropy here, so a barrier from the separate reactants probably grows too fast with temperature, by roughly 15 kJ/mol in 100 K, and these rates give no reliable activation energy."}, "known_errors": "These calculations missed their check against measurements, in every method. On 31 measured rates of molecules in water, ωB97M-V's barriers are 13 kJ/mol (17%) off on average, which is over a hundredfold in rate. It orders 49 of 53 clearly different pairs of molecules' rates rightly, but its differences are about as far off as the measured ones are large. Against 19 etch rates of Si, Ge and their compounds, each taken as one site's barrier, it's 27 kJ/mol (30%) off, and orders only 16 of 21 clear pairs rightly, so it doesn't predict selectivities. Its 22 activation energies are 30 kJ/mol (51%) too low on average. No molecule tested an oxidation, fluoride's attack on Si, or any bond of Si or Ge but Si–O, and nothing tested HfO₂, ZrO₂, a low-k film or any III–V compound but AlN. For metals, ωB97M-V's barriers are 15 kJ/mol (29%) too low on average for eight exchanges on dissolved Al and Ga. Against nine etch rates of metals' oxides they are 44 (54%) too low, and order only 8 of 14 clear pairs rightly. In our own tests, three new searches in place of the one, with an earlier and less thorough way of following them up, moved 102 barriers by 4 kJ/mol (6%) on average, 13 of them by over 10, and by at most 26. Converging and vibrating the structures again in a triple-zeta basis on every atom moved 21 smaller cases' barriers by 1.2 kJ/mol (1.4%) on average, and by at most 4. The forces leave out the grid's response. Adding it, on a finer grid, moved 34 structures' free energies by 0.3 kJ/mol on average (0.4% of a typical barrier), and by at most 3.", "separate_reactants": {"about": "The zero of every level is the cluster alone at 1 mol/L, and the etchant together with its waters at 1 mol/L, each in the continuum. The cluster's form has OH(Ga) and OH(Ga)(Zn) in place of the named form's O(Ga)(Zn) and OH₂(Ga), since none was found that is clearly lower by ωB97M-V. Its metal has taken up no more water there, so the other levels include any that it then binds.", "cluster": {"centre": "Ga6", "centre's_charge": 1.37, "centre's_neighbours": [{"atoms": "Ga6–O5", "group": "OH(Zn), which leaves", "length_ang": 1.907, "bond_order": 0.54, "charge": -0.97, "hydrogen_bonds_accepted": 0}, {"atoms": "Ga6–O7", "group": "OH", "length_ang": 1.865, "bond_order": 0.61, "charge": -0.89, "hydrogen_bonds_accepted": 1, "angle_from_the_leaving_atom": 97}, {"atoms": "Ga6–O8", "group": "OH", "length_ang": 1.834, "bond_order": 0.72, "charge": -0.93, "hydrogen_bonds_accepted": 0, "angle_from_the_leaving_atom": 114}, {"atoms": "Ga6–O9", "group": "OH", "length_ang": 1.868, "bond_order": 0.61, "charge": -0.89, "hydrogen_bonds_accepted": 1, "angle_from_the_leaving_atom": 106}], "highest_filled_eV": -10.347, "lowest_empty_eV": 0.293}, "etchant_with_its_waters": {"molecules": "HF + 3 H₂O", "highest_filled_eV": -11.694}}, "mechanism": "binding first: the metal takes a new group, beside its waters or in place of one, and the bond breaks afterwards", "lowest_path_found": [{"point": "the reactants' complex", "molecules": "GaZnH₁₄O₉⁺ + F⁻ + H₂O", "free_energy_at_25_C_kJ_per_mol": {"ωB97M-V": -40.0, "PBE0-D3(BJ)": -31.2, "r²SCAN-D4": -43.8, "LC-ωPBE-D3(BJ)": -31.2, "ωB97M-V in C-PCM": -48.2}, "energy_without_thermal_terms_by_ωB97M-V_kJ_per_mol": -107.9, "centre": "Ga6", "centre's_charge": 1.37, "centre's_neighbours": [{"atoms": "Ga6–O5", "group": "OH(Zn), which leaves", "length_ang": 1.892, "bond_order": 0.56, "charge": -0.96, "hydrogen_bonds_accepted": 0}, {"atoms": "Ga6–O7", "group": "OH", "length_ang": 1.868, "bond_order": 0.61, "charge": -0.9, "hydrogen_bonds_accepted": 1, "angle_from_the_leaving_atom": 102}, {"atoms": "Ga6–O8", "group": "OH", "length_ang": 1.865, "bond_order": 0.61, "charge": -0.9, "hydrogen_bonds_accepted": 1, "angle_from_the_leaving_atom": 103}, {"atoms": "Ga6–O9", "group": "OH", "length_ang": 1.841, "bond_order": 0.7, "charge": -0.94, "hydrogen_bonds_accepted": 0, "angle_from_the_leaving_atom": 114}]}, {"point": "saddle 1", "what": "Between the two ends of its descents, Ga6–F10 forms.", "unstable_mode_per_cm": "86i", "that_mode_mostly_changes": ["Ga6–F10"], "free_energy_at_25_C_kJ_per_mol": {"ωB97M-V": -15.0, "PBE0-D3(BJ)": 1.5, "r²SCAN-D4": -17.2, "LC-ωPBE-D3(BJ)": -2.0, "ωB97M-V in C-PCM": -20.7}, "energy_without_thermal_terms_by_ωB97M-V_kJ_per_mol": -82.9, "centre": "Ga6", "centre's_charge": 1.31, "centre's_neighbours": [{"atoms": "Ga6–O5", "group": "OH(Zn), which leaves", "length_ang": 1.898, "bond_order": 0.54, "charge": -0.96, "hydrogen_bonds_accepted": 0}, {"atoms": "Ga6–O7", "group": "OH", "length_ang": 1.876, "bond_order": 0.59, "charge": -0.91, "hydrogen_bonds_accepted": 1, "angle_from_the_leaving_atom": 111}, {"atoms": "Ga6–O8", "group": "OH", "length_ang": 1.851, "bond_order": 0.68, "charge": -0.95, "hydrogen_bonds_accepted": 0, "angle_from_the_leaving_atom": 115}, {"atoms": "Ga6–O9", "group": "OH", "length_ang": 1.89, "bond_order": 0.59, "charge": -0.9, "hydrogen_bonds_accepted": 1, "angle_from_the_leaving_atom": 98}, {"atoms": "Ga6–F10", "group": "F", "length_ang": 2.593, "bond_order": 0.14, "charge": -0.72, "hydrogen_bonds_accepted": 1, "angle_from_the_leaving_atom": 81}]}, {"point": "intermediate 1", "what": "an intermediate with the bond whole, and a new group other than water on the metal", "molecules": "GaZnH₁₄O₉F + H₂O", "free_energy_at_25_C_kJ_per_mol": {"ωB97M-V": -34.0, "PBE0-D3(BJ)": -15.7, "r²SCAN-D4": -38.8, "LC-ωPBE-D3(BJ)": -19.1, "ωB97M-V in C-PCM": -36.5}, "energy_without_thermal_terms_by_ωB97M-V_kJ_per_mol": -97.9, "centre": "Ga6", "centre's_charge": 1.29, "centre's_neighbours": [{"atoms": "Ga6–O5", "group": "OH(Zn), which leaves", "length_ang": 1.925, "bond_order": 0.52, "charge": -0.96, "hydrogen_bonds_accepted": 0}, {"atoms": "Ga6–O7", "group": "OH", "length_ang": 1.96, "bond_order": 0.49, "charge": -0.91, "hydrogen_bonds_accepted": 1, "angle_from_the_leaving_atom": 88}, {"atoms": "Ga6–O8", "group": "OH", "length_ang": 1.874, "bond_order": 0.65, "charge": -0.96, "hydrogen_bonds_accepted": 0, "angle_from_the_leaving_atom": 123}, {"atoms": "Ga6–O9", "group": "OH", "length_ang": 1.906, "bond_order": 0.55, "charge": -0.91, "hydrogen_bonds_accepted": 1, "angle_from_the_leaving_atom": 113}, {"atoms": "Ga6–F10", "group": "F", "length_ang": 2.024, "bond_order": 0.37, "charge": -0.66, "hydrogen_bonds_accepted": 1, "angle_from_the_leaving_atom": 86}]}, {"point": "saddle 2", "what": "Between the two ends of its descents, Ga6–O5 breaks.", "unstable_mode_per_cm": "80i", "that_mode_mostly_changes": ["O5–Ga6"], "free_energy_at_25_C_kJ_per_mol": {"ωB97M-V": -3.9, "PBE0-D3(BJ)": 9.5, "r²SCAN-D4": -6.6, "LC-ωPBE-D3(BJ)": 8.1, "ωB97M-V in C-PCM": -13.6}, "energy_without_thermal_terms_by_ωB97M-V_kJ_per_mol": -59.1, "centre": "Ga6", "centre's_charge": 1.36, "centre's_neighbours": [{"atoms": "Ga6–O5", "group": "OH(Zn), which leaves", "length_ang": 2.922, "bond_order": 0.1, "charge": -1.01, "hydrogen_bonds_accepted": 2}, {"atoms": "Ga6–O7", "group": "OH", "length_ang": 1.867, "bond_order": 0.6, "charge": -0.89, "hydrogen_bonds_accepted": 1, "angle_from_the_leaving_atom": 82}, {"atoms": "Ga6–O8", "group": "OH", "length_ang": 1.845, "bond_order": 0.68, "charge": -0.96, "hydrogen_bonds_accepted": 0, "angle_from_the_leaving_atom": 70}, {"atoms": "Ga6–O9", "group": "OH", "length_ang": 1.865, "bond_order": 0.6, "charge": -0.89, "hydrogen_bonds_accepted": 1, "angle_from_the_leaving_atom": 79}, {"atoms": "Ga6–F10", "group": "F", "length_ang": 1.857, "bond_order": 0.53, "charge": -0.67, "hydrogen_bonds_accepted": 0, "angle_from_the_leaving_atom": 172}], "other_imaginary_modes_counted_as_real_per_cm": ["16i"]}, {"point": "the products' complex", "molecules": "ZnH₇O₄⁺ + GaH₃O₃F⁻ + 3 H₂O", "free_energy_at_25_C_kJ_per_mol": {"ωB97M-V": -14.4, "PBE0-D3(BJ)": -18.6, "r²SCAN-D4": -19.6, "LC-ωPBE-D3(BJ)": -11.6, "ωB97M-V in C-PCM": -11.4}, "energy_without_thermal_terms_by_ωB97M-V_kJ_per_mol": -82.2, "centre": "Ga6", "centre's_charge": 1.41, "centre's_neighbours": [{"atoms": "Ga6–O5", "group": "OH₂(Zn), which leaves", "length_ang": 3.631, "bond_order": 0, "charge": -0.86, "hydrogen_bonds_accepted": 0}, {"atoms": "Ga6–O7", "group": "OH", "length_ang": 1.866, "bond_order": 0.59, "charge": -0.85, "hydrogen_bonds_accepted": 2}, {"atoms": "Ga6–O8", "group": "OH", "length_ang": 1.859, "bond_order": 0.61, "charge": -0.84, "hydrogen_bonds_accepted": 2}, {"atoms": "Ga6–O9", "group": "OH", "length_ang": 1.834, "bond_order": 0.72, "charge": -0.93, "hydrogen_bonds_accepted": 0}, {"atoms": "Ga6–F10", "group": "F", "length_ang": 1.856, "bond_order": 0.51, "charge": -0.62, "hydrogen_bonds_accepted": 1}], "imaginary_modes_counted_as_real_per_cm": ["12i"]}], "barrier": {"at_25_C_kJ_per_mol": {"ωB97M-V": 36.1, "PBE0-D3(BJ)": 40.7, "r²SCAN-D4": 37.2, "LC-ωPBE-D3(BJ)": 39.2, "ωB97M-V in C-PCM": 36.7}, "range_over_the_methods_kJ_per_mol": 4.6, "that_range_as_percent_of_ωB97M-V's_barrier": 13, "by_ωB97M-V_it_runs": "from the reactants' complex to saddle 2", "its_parts_by_ωB97M-V_kJ_per_mol": {"energy_in_a_vacuum": 139.3, "the_continuum": -90.5, "zero_point_energy": -8.1, "thermal_enthalpy": 2.7, "minus_T_times_entropy": -7.4}, "the_same_rise_by_the_structures'_B3LYP-D4_kJ_per_mol": 42.1}, "rates": [{"celsius": 25, "barrier_by_ωB97M-V_kJ_per_mol": 36.1, "log10_of_the_rate_per_second_with_1_mol_per_L_of_etchant": {"ωB97M-V": 6.5, "PBE0-D3(BJ)": 5.7, "r²SCAN-D4": 6.3, "LC-ωPBE-D3(BJ)": 5.9, "ωB97M-V in C-PCM": 6.4}}, {"celsius": 80, "barrier_by_ωB97M-V_kJ_per_mol": 35.1, "log10_of_the_rate_per_second_with_1_mol_per_L_of_etchant": {"ωB97M-V": 7.7, "PBE0-D3(BJ)": 7.0, "r²SCAN-D4": 7.5, "LC-ωPBE-D3(BJ)": 7.2, "ωB97M-V in C-PCM": 7.4}}], "net_reaction": {"about": "That bond's reaction with the neutral reagent, between separate molecules in the continuum with no explicit water, each at 1 mol/L but for water, which is pure. The form of [OH][Zn](<-[OH2])(<-[OH2])[O][Ga]([OH])([OH])<-[OH2] that is used has OH(Ga) and OH(Ga)(Zn) in place of the named form's O(Ga)(Zn) and OH₂(Ga), since none was found that is clearly lower by ωB97M-V. Against eight measured equilibria, ωB97M-V's net reactions are 28 kJ/mol (109%) too favourable for the four in which HF replaces a borate's OH, and 6 (47%) off on average for the rest. Against the NBS tables (Wagman et al., J. Phys. Chem. Ref. Data 11, Suppl. 2, 1982), ωB97M-V in SMD hydrates a lone HF 14 kJ/mol (43%) too weakly, and a water 4 kJ/mol (16%) too strongly, which by itself makes the side with HF too high.", "smiles": "F + [OH][Zn](<-[OH2])(<-[OH2])[O][Ga]([OH])([OH])<-[OH2] >> [OH][Ga]([OH])(<-[OH2])[F] + [OH][Zn]([OH])(<-[OH2])<-[OH2]", "free_energy_at_25_C_kJ_per_mol": {"ωB97M-V": 22.8, "PBE0-D3(BJ)": 30.5, "r²SCAN-D4": 28.4, "LC-ωPBE-D3(BJ)": 25.2, "CCSD(T)": 21.6, "ωB97M-V in C-PCM": 46.2}, "energy_without_thermal_terms_by_ωB97M-V_kJ_per_mol": 54.6}, "starts_in_the_search": 11351, "series": ["Ga(OH)₂(H₂O) bound to a metal through O, in which what changes is the group that leaves", "Ga(OH)₂(H₂O)–OZn(OH)(H₂O)₂ with each etchant"], "structures_ang": {"the separate cluster": ["O -1.766 -0.683 -3.042", "Zn -0.853 -0.131 -1.487", "O -1.655 1.372 -0.321", "O 0.998 0.694 -1.856", "O -0.300 -1.306 0.049", "Ga 0.773 -0.483 1.394", "O -0.470 0.799 1.933", "O 1.454 -1.656 2.628", "O 2.139 0.405 0.481", "H -2.630 -1.054 -2.815", "H -1.282 1.260 0.613", "H -2.621 1.342 -0.241", "H 1.544 0.648 -1.005", "H 0.982 1.625 -2.127", "H -0.065 1.530 2.424", "H 0.753 -2.093 3.135", "H 0.032 -2.173 -0.229", "H 2.968 -0.097 0.465"], "the reactants' complex": ["O -0.156 -0.257 2.167", "Zn -0.344 -0.234 0.010", "O 0.492 -2.201 -0.144", "O -0.650 -0.176 -2.107", "O 1.534 0.622 -0.220", "Ga 1.778 2.134 -1.332", "O 0.545 3.340 -0.614", "O 1.133 1.565 -2.986", "O 3.525 2.703 -1.447", "F -2.030 -1.929 2.675", "O -0.442 -3.785 1.813", "O -2.253 -1.184 0.242", "O -1.355 1.678 0.163", "H -0.847 -0.903 2.505", "H 0.179 -2.831 0.564", "H 1.459 -2.179 -0.071", "H -1.536 0.140 -2.340", "H -0.009 0.460 -2.547", "H 0.338 4.076 -1.209", "H 1.823 1.176 -3.545", "H 3.806 3.155 -0.637", "H 0.700 -0.609 2.456", "H 1.984 0.705 0.634", "H -0.961 -4.532 1.478", "H -1.108 -3.148 2.198", "H -2.311 -1.504 1.193", "H -2.983 -0.556 0.125", "H -1.596 1.870 1.082", "H -0.715 2.402 -0.108"], "saddle 1": ["O 1.630 -1.854 0.340", "Zn -0.392 -1.096 0.437", "O 0.271 0.497 1.714", "O -2.380 -0.454 0.407", "O -0.048 -0.089 -1.333", "Ga -0.015 1.807 -1.396", "O -0.534 2.543 0.250", "O -0.700 2.554 -2.946", "O 1.859 2.046 -1.440", "F -2.570 1.433 -1.163", "O -0.696 -2.257 2.243", "O -0.974 -2.937 -0.575", "O 2.827 0.552 0.532", "H 2.225 -1.061 0.388", "H -0.077 1.334 1.279", "H 1.241 0.567 1.587", "H -2.496 0.346 -0.245", "H -2.696 -0.149 1.270", "H -1.506 2.494 0.215", "H -1.659 2.425 -2.871", "H 2.115 2.979 -1.410", "H 1.861 -2.406 1.103", "H 0.734 -0.452 -1.774", "H -0.911 -1.714 3.019", "H -1.415 -2.906 2.177", "H -1.728 -2.816 -1.174", "H -0.263 -3.295 -1.132", "H 2.543 1.158 -0.218", "H 3.757 0.747 0.714"], "intermediate 1": ["O -1.145 2.260 -0.205", "Zn -1.123 0.296 0.551", "O -1.198 -1.726 1.233", "O -3.300 0.292 0.538", "O 0.918 0.427 0.806", "Ga 2.054 0.632 -0.734", "O 1.263 2.405 -1.005", "O 3.815 1.264 -0.624", "O 1.295 -0.072 -2.334", "F 2.736 -1.225 -0.309", "O 0.829 -2.954 0.018", "O -1.384 0.942 2.623", "O -1.136 -0.470 -1.455", "H -1.756 2.364 -0.950", "H -0.429 -2.231 0.837", "H -1.095 -1.794 2.195", "H -3.665 -0.608 0.519", "H -3.681 0.733 -0.238", "H 1.383 2.711 -1.915", "H 4.402 0.511 -0.464", "H 1.677 -0.945 -2.505", "H -0.195 2.391 -0.594", "H 1.210 -0.357 1.293", "H 1.589 -2.315 -0.101", "H 1.206 -3.726 0.465", "H -2.130 1.550 2.749", "H -0.606 1.425 2.946", "H -1.318 -1.421 -1.472", "H -0.216 -0.361 -1.866"], "saddle 2": ["O -1.561 -1.594 0.545", "Zn 0.405 -1.093 -0.110", "O -0.334 -0.237 -1.916", "O 2.473 -0.913 -0.820", "O 0.482 0.614 0.919", "Ga -1.933 2.224 0.578", "O -2.754 0.649 1.156", "O -0.751 3.084 1.704", "O -1.377 2.022 -1.191", "F -3.329 3.444 0.473", "O 2.607 1.684 -0.089", "O 1.204 -2.370 1.505", "O 0.361 -2.998 -1.205", "H -2.052 -0.744 0.784", "H 0.380 -0.042 -2.542", "H -0.748 0.657 -1.683", "H 2.686 0.051 -0.705", "H 2.575 -1.098 -1.766", "H -2.970 0.684 2.100", "H 0.029 2.503 1.709", "H 1.995 -1.985 1.916", "H -2.098 -2.035 -0.130", "H 0.578 0.398 1.858", "H 2.321 2.322 -0.759", "H 1.750 1.360 0.360", "H -2.041 2.364 -1.809", "H 0.567 -2.468 2.232", "H 0.450 -2.886 -2.165", "H 1.084 -3.595 -0.951"], "the products' complex": ["O 0.470 1.388 3.803", "Zn -0.133 1.094 2.028", "O -0.900 -0.772 1.801", "O -1.640 2.285 1.342", "O 1.214 1.240 0.518", "Ga 0.325 -1.532 -1.652", "O 1.676 -1.203 -0.407", "O -1.281 -1.135 -0.803", "O 0.257 -3.203 -2.406", "F 0.594 -0.256 -2.973", "O 1.228 -2.414 1.969", "O -2.144 1.444 -1.075", "O 0.396 2.191 -1.912", "H 0.951 2.226 3.867", "H -0.191 -1.443 1.993", "H -1.118 -0.928 0.835", "H -2.434 2.286 1.900", "H -1.931 1.982 0.420", "H 2.561 -1.312 -0.787", "H -1.977 -1.776 -1.017", "H -1.363 1.860 -1.499", "H 1.066 -3.413 -2.896", "H 1.466 0.325 0.194", "H 1.037 -3.354 1.835", "H 1.483 -2.067 1.074", "H -1.888 0.489 -1.014", "H 0.911 1.712 -0.298", "H 0.803 2.917 -2.408", "H 0.563 1.369 -2.430"]}, "run_times": ["search by a learned potential (OrbMol-v2) plus a model of solvation (29 atoms): 624 s on 32 vCPUs (AMD EPYC).", "convergence of saddles, with the descents to their ends, by B3LYP-D4 in C-PCM water, in PySCF, 4 runs (29 atoms): 799 to 997 s each on 16 vCPUs (AMD EPYC, Intel Xeon).", "relaxation of the lowest candidates by B3LYP-D4 in C-PCM water, in PySCF, 5 runs (29 atoms): 146 to 683 s each on 16 vCPUs (AMD EPYC, Intel Xeon).", "search by a learned potential (OrbMol-v2) plus a model of solvation, 8 runs (11 to 29 atoms): 84 to 855 s each on 16 vCPUs (AMD EPYC, Intel Xeon).", "vibrations by B3LYP-D4 in C-PCM water, in PySCF, 7 runs (29 atoms): 647 to 1,593 s each on 32 vCPUs (AMD EPYC, Intel Xeon).", "def2-TZVPD single points in PySCF, in four functionals in SMD water, and in ωB97M-V also in C-PCM and a vacuum, 9 runs (29 atoms): 731 to 1,388 s each on 8 vCPUs (AMD EPYC, Intel Xeon).", "relaxation of the lowest candidates by B3LYP-D4 in C-PCM water, in PySCF (18 atoms): 276 s on 8 vCPUs (AMD EPYC).", "vibrations by B3LYP-D4 in C-PCM water, in PySCF (18 atoms): 367 s on 16 vCPUs (AMD EPYC).", "relaxation of the lowest candidates by B3LYP-D4 in C-PCM water, in PySCF, 8 runs (2 to 11 atoms): 12 to 191 s each on 4 vCPUs (AMD EPYC, Intel Xeon).", "vibrations by B3LYP-D4 in C-PCM water, in PySCF, 5 runs (2 to 11 atoms): 7 to 200 s each on 4 vCPUs (AMD EPYC, Intel Xeon).", "def2-TZVPD single points in PySCF, in four functionals in SMD water, and in ωB97M-V also in C-PCM and a vacuum, 6 runs (2 to 18 atoms): 11 to 334 s each on 4 vCPUs (AMD EPYC, Intel Xeon).", "search by a learned potential (OrbMol-v2) plus a model of solvation, 2 runs (2 to 9 atoms): 11 to 130 s each on 4 vCPUs (AMD EPYC)."]}